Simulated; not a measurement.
{"formula": "Cd2SnGeAs4", "space_group": "I-4", "property": "shifts of the vibrations at Γ with pressure", "method": {"name": "harmonic modes at Γ, from force constants by displacements in r²SCAN+rVV10, in cells with 1% less and more volume, with the shape and atoms relaxed", "program": "The DFT code, with our own scripts for the modes and their slopes", "known_error": "In our tests on 14 insulators without moments, half of 62 measured slopes, all under 10 cm⁻¹ per GPa, were met within 0.4, and nine in ten within 1.1."}, "notes": ["A Grüneisen parameter is −d ln ν/d ln V, and a slope is that times the frequency over the bulk modulus, both at zero pressure and 0 K.", "Under 50 cm⁻¹ neither a Grüneisen parameter nor a slope counts as a value, since a small error in the forces can change them much.", "In our tests, two codes' Grüneisen parameters differed by up to 0.15 for lines above 170 cm⁻¹, and mostly by up to 0.4 for those from 90 to 150, and none under 90 was compared. For a line near 90 cm⁻¹ that pressure softens fast, they were −5.9 and −4.4.", "Polar modes are taken at their transverse frequencies.", "In our tests on 20 non-magnetic metals in r²SCAN, 1.5 times the k-points along each axis changed the highest line's Grüneisen parameter by 3% or less in 18, and by 10 and 14% in the other two.", "The k-points can move a metal's low modes far: in our tests a denser mesh raised one by half in one metal, and made a large imaginary one real in another.", "The values leave out spin–orbit coupling."], "caution": "The crystal's structure or ground state is in some doubt; see the notes after the results.", "values": {"highest_mode_slope_cm-1_per_GPa": 6.5, "highest_mode_gruneisen_parameter": 1.52, "least_gruneisen_parameter_of_modes_from_50_cm-1": -0.2, "modes": [{"frequency_cm-1": 43, "symmetry": "E", "allowed_in": "Raman and infrared", "gruneisen_parameter": null, "slope_cm-1_per_GPa": null, "kinetic_energy_and_motion": "Cd 60%, As 31%"}, {"frequency_cm-1": 64, "symmetry": "B", "allowed_in": "Raman and infrared", "gruneisen_parameter": -0.2, "slope_cm-1_per_GPa": -0.3, "kinetic_energy_and_motion": "Cd 43%, Sn 29%, As 23%"}, {"frequency_cm-1": 70, "symmetry": "B", "allowed_in": "Raman and infrared", "gruneisen_parameter": -0.1, "slope_cm-1_per_GPa": -0.1, "kinetic_energy_and_motion": "Cd 67%, As 19%"}, {"frequency_cm-1": 83, "symmetry": "E", "allowed_in": "Raman and infrared", "gruneisen_parameter": -0.2, "slope_cm-1_per_GPa": -0.3, "kinetic_energy_and_motion": "As 34%, Sn 28%, Cd 23%"}, {"frequency_cm-1": 147, "symmetry": "E", "allowed_in": "Raman and infrared", "gruneisen_parameter": 1.5, "slope_cm-1_per_GPa": 3.6, "kinetic_energy_and_motion": "Cd 53%, Ge 17%, As 16%"}, {"frequency_cm-1": 177, "symmetry": "B", "allowed_in": "Raman and infrared", "gruneisen_parameter": 1.02, "slope_cm-1_per_GPa": 3.0, "kinetic_energy_and_motion": "Cd 31%, Sn 28%, Ge 22%"}, {"frequency_cm-1": 181, "symmetry": "A", "allowed_in": "Raman", "gruneisen_parameter": 1.26, "slope_cm-1_per_GPa": 3.8, "kinetic_energy_and_motion": "As 100%"}, {"frequency_cm-1": 186, "symmetry": "A", "allowed_in": "Raman", "gruneisen_parameter": 1.31, "slope_cm-1_per_GPa": 4.0, "kinetic_energy_and_motion": "As 100%"}, {"frequency_cm-1": 196, "symmetry": "E", "allowed_in": "Raman and infrared", "gruneisen_parameter": 1.68, "slope_cm-1_per_GPa": 5.4, "kinetic_energy_and_motion": "As 69%, Cd 30%"}, {"frequency_cm-1": 197, "symmetry": "B", "allowed_in": "Raman and infrared", "gruneisen_parameter": 1.3, "slope_cm-1_per_GPa": 4.2, "kinetic_energy_and_motion": "As 72%, Cd 23%"}, {"frequency_cm-1": 202, "symmetry": "A", "allowed_in": "Raman", "gruneisen_parameter": 1.41, "slope_cm-1_per_GPa": 4.7, "kinetic_energy_and_motion": "As 100%"}, {"frequency_cm-1": 225, "symmetry": "E", "allowed_in": "Raman and infrared", "gruneisen_parameter": 1.4, "slope_cm-1_per_GPa": 5.2, "kinetic_energy_and_motion": "As 62%, Sn 34%"}, {"frequency_cm-1": 232, "symmetry": "B", "allowed_in": "Raman and infrared", "gruneisen_parameter": 1.44, "slope_cm-1_per_GPa": 5.5, "kinetic_energy_and_motion": "As 72%, Sn 22%"}, {"frequency_cm-1": 257, "symmetry": "B", "allowed_in": "Raman and infrared", "gruneisen_parameter": 1.48, "slope_cm-1_per_GPa": 6.3, "kinetic_energy_and_motion": "As 51%, Ge 48%; stretches Ge–As"}, {"frequency_cm-1": 257, "symmetry": "E", "allowed_in": "Raman and infrared", "gruneisen_parameter": 1.52, "slope_cm-1_per_GPa": 6.5, "kinetic_energy_and_motion": "Ge 52%, As 46%; stretches Ge–As"}], "bulk_modulus_GPa": 61, "percent_change_of_axes_for_1_percent_of_volume": {"a": 0.32, "c": 0.35}}, "structure": {"cell": {"a": 6.034, "c": 11.614}, "sites": [["Cd", "2a", 0, 0, 0], ["Cd", "2c", 0, 0.5, 0.25], ["Sn", "2b", 0, 0, 0.5], ["Ge", "2d", 0, 0.5, 0.75], ["As", "8g", 0.2337, 0.264, 0.6306]], "relaxed_in": "r²SCAN+rVV10", "starting_structure": "a calculated one from the Materials Project"}, "ground_state": {"method": "r²SCAN+rVV10", "program": "dft", "energy_above_hull_meV_per_atom": 3, "magnetic_order": "none"}, "notes_on_the_results": {"notes": ["A separate calculation of its harmonic spectrum, by frozen waves, found no imaginary mode at its own wavevectors.", "The remaining notes are on the crystal's structure and ground state.", "In r²SCAN+rVV10, a gap as narrow as this crystal's is often half the real one, or less."]}, "run_times": {"this_property": ["r²SCAN+rVV10 relaxation in a fixed cell, 5 runs (8 atoms, 432 k-points): from 10 s (1 step) to 18 s (3 steps) on 16 vCPUs (AMD EPYC), summing to 65 s.", "r²SCAN+rVV10 finite-difference Γ-point phonons with their ground state, 3 runs (8 atoms, 432 k-points): 8.1 to 9.4 min each on 16 vCPUs (AMD EPYC), summing to 26 min.", "Together these used 7.2 vCPU-hours."]}}